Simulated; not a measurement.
{"material": "amorphous SiO₂/largely crystalline HfO₂ with an oxide layer of 50% Ba and 50% Y, at 3.6×10¹⁴ cations/cm²", "family": "thinner and thicker dipole layers between amorphous silica and largely crystalline hafnia", "design": {"dopant": "Y", "codopant": "Ba", "share": 50, "cations": 4}, "added_cations_1e14_per_cm2": {"Ba": 1.81, "Y": 1.81}, "method": "Learned potentials made this structure. NEP89 quenched the two films, and PET-MAD relaxed them, and then, with every mass set to 25 u, melted the middle of the stack at 5000 K, held it at 3200 K for 4.5 ps, cooled it to 1400 K in 9 ps and then to 100 K, and relaxed it. r²SCAN at 500 eV (PAW, Γ point, dipole correction) then relaxed it for up to 12 steps, towards 0.12 eV/Å. Atoms tagged 0 stayed where the potentials put them, and those tagged 2 moved as one body. The undoped stacks' and crystalline oxides' values were calculated beforehand in the DFT code, with the same PAW files. A threshold shift is the vacuum step of a blank, which is the same stack with a layer of HfO₂, less this stack's. The blank's layer has as many cations as this one. What HSE06 adds to the blank is taken from a blank with eight. No cell was tested for whether bonds still join the silica to the hafnia.", "check_against_measurements": "At this dose the method failed its check. With La, Al and Y, mean shifts from the blank were 0.165 V off, where predicting no shift gives 0.166, though the three came out in the measured order. From the stack with no layer, which wasn't the check's zero, they were 0.05 V off. The measured values were interpolated or scaled from other doses, and the other elements and quantities are unchecked at this one. No measured shift was compared for Ba. Measured with Y alone, in other stacks: −0.14 V for 0.1 nm of its oxide, and −0.22 V for 0.7 nm (Zheng et al., IEEE Transactions on Electron Devices, 2022).", "limits": "There is no silicon channel, gate metal or fixed charge, and the layer was put at the interface by hand. The potentials have no explicit long-range electrostatics. PET-MAD's energies favour large dipoles more than r²SCAN's do, so it probably exaggerates differences between layers. The slab's free faces can set its gap. The melt's height is fixed by an assumed volume for each oxide, which the added thickness mostly repeats.", "note": "This is one small glass. Its step scatters from glass to glass by 0.6 to 1.2 V, depending on the layer, so only the mean of many is a prediction. A state's shares are as the DFT code divides it among the atoms, and another division would give other shares.", "zero_of_the_shifts": "The blank only adds HfO₂ to HfO₂, which should shift nothing, yet its vacuum step lies 0.21 ± 0.05 V from that of the stack with no layer, for an unknown cause. So the zero of these shifts is unsure by about that much, and those from the blank were mostly more negative than the measured ones.", "threshold_shift_of_all_cells_V": {"mean": -0.535, "standard_error": 0.074, "cells": 128, "mean_from_the_stack_with_no_layer": -0.322}, "r2SCAN": {"vacuum_step_hafnia_less_silica_eV": -1.427, "slab_gap_eV": 4.165, "highest_filled_state_shares": {"Si": 0.05, "O": 0.94, "Hf": 0.0, "Ba": 0.01, "Y": 0.0}, "lowest_empty_state_shares": {"Si": 0.01, "O": 0.44, "Hf": 0.52, "Ba": 0.02, "Y": 0.01}, "threshold_shift_V": -0.265, "largest_force_left_eV_per_angstrom": 0.107, "dopants": {"Ba": {"effective_coordination_number": 4.82, "oxygen_bond_angstrom": 2.753, "share_of_its_oxygens_on_Si": 0.73, "share_of_its_oxygens_on_Hf": 0.45}, "Y": {"effective_coordination_number": 6.35, "oxygen_bond_angstrom": 2.349, "share_of_its_oxygens_on_Si": 0.5, "share_of_its_oxygens_on_Hf": 0.79}}, "Si_O_Si_bridges": 42, "oxygens_on_one_Si": 13, "O_O_bonds": 0}, "structure_from_the_learned_potentials": {"cell_angstrom": [10.5, 10.5, 28.0], "elements": "Si Si O O O Si O Si Si O O Si O O Si O O O O O O Si O O Si Si Si Si O O O Si O O O O Si O Si O O O O O Si O O O Si O O Si O Si O O Si O O O Si O Si O O O O O Si O Si O Hf O Hf O O O O O O O O O Hf Hf Hf Hf O O O O O O O Hf Hf Hf O O O O O Hf Hf O O O O Hf O Hf O O O Hf O Hf Hf O Hf O O Hf O O O O Hf Hf Hf O Hf O O O O O Hf O Hf O O O O Ba O Y Ba O O O Y", "tags": "110100111011100001001011010000100110001000000011011111000101111100111011111111111121212121222112112221222221222212122122121212212121112121111222111111111", "positions_angstrom": [[9.142, 5.011, 14.48], [5.763, 7.532, 9.451], [6.332, 1.3, 5.13], [2.279, 5.078, 9.8], [5.314, 8.679, 8.338], [4.929, 1.329, 5.984], [4.868, 1.343, 12.123], [7.553, 3.048, 10.16], [0.584, 9.482, 14.598], [9.841, 3.925, 6.857], [7.394, 3.812, 11.582], [10.006, 0.203, 12.119], [0.38, 3.71, 11.21], [1.359, 10.039, 5.377], [8.41, 9.022, 7.324], [3.289, 8.158, 5.557], [5.456, 6.79, 6.353], [6.132, 2.321, 9.884], [3.045, 9.826, 7.57], [9.927, 9.384, 6.895], [4.492, 6.633, 9.969], [8.284, 3.799, 7.319], [0.637, 9.94, 13.038], [9.135, 1.131, 13.081], [10.483, 0.13, 6.022], [0.324, 6.602, 15.937], [7.74, 1.018, 5.904], [6.879, 6.454, 7.048], [4.402, 2.863, 6.064], [0.426, 1.409, 6.892], [8.855, 2.086, 10.285], [3.821, 6.833, 6.336], [3.861, 0.31, 5.294], [6.714, 2.684, 14.09], [7.672, 5.152, 13.744], [8.003, 7.577, 6.719], [0.567, 2.962, 7.283], [3.082, 6.84, 7.814], [10.446, 2.423, 10.314], [7.867, 2.301, 6.891], [8.279, 9.181, 8.916], [9.19, 0.723, 5.151], [6.716, 6.516, 8.667], [3.444, 5.372, 5.71], [4.472, 10.071, 8.343], [1.948, 3.514, 6.709], [0.424, 1.022, 11.004], [1.023, 6.386, 11.514], [2.856, 9.693, 5.939], [3.536, 3.908, 14.787], [5.287, 4.634, 12.874], [1.487, 4.878, 11.175], [2.53, 4.49, 12.416], [6.751, 3.921, 13.07], [8.104, 3.951, 8.911], [0.556, 2.949, 8.901], [3.469, 4.04, 6.659], [9.723, 9.97, 15.349], [7.447, 10.14, 6.686], [9.244, 6.307, 15.496], [5.483, 1.036, 10.719], [4.39, 0.156, 9.839], [3.457, 5.784, 8.991], [1.752, 5.964, 15.425], [3.98, 4.497, 8.164], [5.157, 0.792, 7.517], [6.68, 8.11, 10.705], [6.835, 0.11, 10.78], [3.782, 4.791, 13.481], [7.414, 4.981, 6.623], [7.783, 9.388, 10.439], [9.069, 9.498, 11.418], [1.503, 6.468, 13.421], [9.407, 8.026, 19.138], [7.604, 1.29, 18.715], [0.303, 5.341, 17.121], [9.269, 0.218, 18.954], [9.38, 5.461, 19.085], [0.474, 7.814, 17.052], [0.634, 10.365, 17.443], [5.872, 7.601, 19.186], [4.06, 0.077, 17.007], [2.371, 9.648, 22.861], [7.404, 5.156, 17.565], [2.368, 2.963, 21.336], [5.875, 3.789, 17.442], [5.868, 8.212, 21.341], [9.315, 9.409, 17.403], [4.119, 6.809, 20.855], [5.877, 2.84, 19.178], [9.37, 9.644, 22.866], [7.618, 9.331, 21.049], [2.368, 1.587, 22.808], [7.604, 8.108, 17.223], [0.531, 2.76, 17.243], [4.121, 0.298, 22.433], [2.445, 9.403, 17.359], [9.298, 3.979, 17.579], [2.369, 6.838, 22.811], [0.619, 9.331, 21.046], [0.622, 6.81, 20.854], [4.592, 5.279, 17.525], [0.619, 4.081, 21.043], [5.869, 2.964, 21.336], [7.62, 0.297, 22.434], [2.366, 4.396, 22.862], [7.617, 6.811, 20.855], [2.283, 8.037, 19.111], [4.118, 1.56, 20.852], [7.619, 5.547, 22.434], [0.621, 1.559, 20.85], [9.369, 2.963, 21.335], [4.254, 2.639, 17.053], [5.87, 4.392, 22.865], [5.88, 0.204, 18.76], [4.118, 5.547, 22.436], [7.62, 1.559, 20.851], [5.85, 9.344, 17.039], [0.62, 5.547, 22.433], [9.369, 6.834, 22.808], [0.7, 1.421, 18.737], [4.119, 4.082, 21.048], [4.118, 8.065, 17.177], [9.369, 8.213, 21.34], [2.471, 0.204, 18.954], [4.122, 9.334, 21.044], [9.369, 1.583, 22.804], [2.32, 5.532, 18.695], [2.37, 8.214, 21.338], [4.081, 1.376, 18.682], [0.62, 0.298, 22.432], [2.015, 9.745, 15.304], [3.98, 6.775, 18.705], [9.172, 3.659, 15.379], [5.868, 9.641, 22.87], [7.614, 2.626, 17.137], [9.37, 4.394, 22.863], [2.422, 2.694, 19.158], [7.738, 6.772, 18.731], [9.31, 2.726, 19.194], [0.6, 6.57, 18.815], [5.87, 1.582, 22.803], [7.62, 4.082, 21.046], [5.866, 6.833, 22.811], [3.581, 6.432, 13.561], [6.009, 7.574, 13.519], [5.832, 9.476, 15.114], [8.36, 1.518, 15.027], [4.119, 1.166, 14.434], [7.703, 0.133, 16.905], [0.452, 7.823, 14.48], [10.441, 5.179, 13.563], [2.434, 4.165, 16.91]]}, "structure_after_r2SCAN": {"cell_angstrom": [10.5, 10.5, 28.0], "elements": "Si Si O O O Si O Si Si O O Si O O Si O O O O O O Si O O Si Si Si Si O O O Si O O O O Si O Si O O O O O Si O O O Si O O Si O Si O O Si O O O Si O Si O O O O O Si O Si O Hf O Hf O O O O O O O O O Hf Hf Hf Hf O O O O O O O Hf Hf Hf O O O O O Hf Hf O O O O Hf O Hf O O O Hf O Hf Hf O Hf O O Hf O O O O Hf Hf Hf O Hf O O O O O Hf O Hf O O O O Ba O Y Ba O O O Y", "tags": "110100111011100001001011010000100110001000000011011111000101111100111011111111111121212121222112112221222221222212122122121212212121112121111222111111111", "positions_angstrom": [[9.036, 5.31, 14.446], [5.776, 7.54, 9.457], [6.332, 1.3, 5.13], [2.283, 5.141, 9.826], [5.314, 8.679, 8.338], [4.929, 1.329, 5.984], [4.842, 1.368, 12.127], [7.508, 3.124, 10.184], [0.447, 9.763, 14.634], [9.841, 3.925, 6.857], [7.285, 4.0, 11.534], [9.92, 0.389, 12.125], [0.334, 3.891, 11.187], [1.359, 10.039, 5.377], [8.41, 9.022, 7.324], [3.289, 8.158, 5.557], [5.456, 6.79, 6.353], [6.109, 2.36, 9.904], [3.045, 9.826, 7.57], [9.927, 9.384, 6.895], [4.507, 6.64, 9.966], [8.284, 3.799, 7.319], [0.543, 10.152, 13.069], [9.021, 1.311, 13.074], [10.483, 0.13, 6.022], [0.186, 6.944, 15.938], [7.74, 1.018, 5.904], [6.879, 6.454, 7.048], [4.402, 2.863, 6.064], [0.426, 1.409, 6.892], [8.83, 2.203, 10.387], [3.821, 6.833, 6.336], [3.861, 0.31, 5.294], [6.615, 2.972, 14.045], [7.586, 5.433, 13.67], [8.003, 7.577, 6.719], [0.567, 2.962, 7.283], [3.082, 6.84, 7.814], [10.424, 2.56, 10.342], [7.867, 2.301, 6.891], [8.279, 9.181, 8.916], [9.19, 0.723, 5.151], [6.716, 6.516, 8.667], [3.444, 5.372, 5.71], [4.472, 10.071, 8.343], [1.948, 3.514, 6.709], [0.411, 1.183, 11.061], [1.013, 6.57, 11.482], [2.856, 9.693, 5.939], [3.547, 4.293, 14.844], [5.205, 4.931, 12.833], [1.457, 5.047, 11.192], [2.461, 4.686, 12.473], [6.661, 4.201, 13.015], [8.104, 3.951, 8.911], [0.556, 2.949, 8.901], [3.469, 4.04, 6.659], [9.584, 10.263, 15.365], [7.447, 10.14, 6.686], [9.114, 6.59, 15.48], [5.451, 1.068, 10.718], [4.369, 0.174, 9.832], [3.469, 5.794, 8.994], [1.604, 6.259, 15.422], [3.98, 4.497, 8.164], [5.157, 0.792, 7.517], [6.686, 8.141, 10.706], [6.8, 0.138, 10.754], [3.717, 5.101, 13.484], [7.414, 4.981, 6.623], [7.772, 9.431, 10.431], [9.05, 9.642, 11.41], [1.384, 6.76, 13.407], [9.232, 8.469, 19.148], [7.439, 1.737, 18.727], [0.158, 5.728, 17.158], [9.101, 0.661, 18.98], [9.196, 5.901, 19.084], [0.298, 8.186, 17.042], [0.465, 10.782, 17.466], [5.697, 8.082, 19.178], [3.906, 0.489, 17.039], [2.188, 10.125, 22.872], [7.214, 5.583, 17.579], [2.185, 3.441, 21.346], [5.696, 4.2, 17.418], [5.685, 8.69, 21.352], [9.154, 9.823, 17.431], [3.936, 7.286, 20.866], [5.708, 3.302, 19.183], [9.187, 10.121, 22.877], [7.435, 9.808, 21.059], [2.185, 2.065, 22.819], [7.451, 8.51, 17.223], [0.342, 3.155, 17.262], [3.938, 0.776, 22.444], [2.282, 9.827, 17.397], [9.11, 4.403, 17.572], [2.186, 7.315, 22.822], [0.436, 9.808, 21.056], [0.439, 7.287, 20.865], [4.424, 5.694, 17.592], [0.436, 4.558, 21.054], [5.686, 3.442, 21.346], [7.437, 0.774, 22.445], [2.184, 4.873, 22.873], [7.434, 7.288, 20.866], [2.101, 8.485, 19.124], [3.935, 2.037, 20.862], [7.436, 6.025, 22.445], [0.438, 2.036, 20.861], [9.186, 3.441, 21.346], [4.075, 3.043, 17.086], [5.687, 4.87, 22.876], [5.72, 0.646, 18.788], [3.936, 6.025, 22.447], [7.437, 2.037, 20.862], [5.682, 9.746, 17.091], [0.437, 6.024, 22.444], [9.186, 7.312, 22.819], [0.517, 1.84, 18.754], [3.936, 4.559, 21.058], [3.938, 8.476, 17.192], [9.186, 8.691, 21.35], [2.297, 0.653, 18.981], [3.939, 9.811, 21.055], [9.186, 2.061, 22.815], [2.144, 5.98, 18.736], [2.187, 8.691, 21.349], [3.914, 1.81, 18.71], [0.437, 0.776, 22.442], [1.861, 10.07, 15.348], [3.805, 7.21, 18.728], [9.045, 3.97, 15.356], [5.685, 10.119, 22.88], [7.435, 3.049, 17.13], [9.187, 4.871, 22.874], [2.246, 3.155, 19.162], [7.558, 7.2, 18.74], [9.117, 3.188, 19.204], [0.418, 6.997, 18.826], [5.687, 2.059, 22.814], [7.437, 4.559, 21.056], [5.683, 7.31, 22.821], [3.476, 6.736, 13.519], [5.923, 7.912, 13.588], [5.68, 9.84, 15.165], [8.244, 1.825, 14.998], [4.013, 1.513, 14.454], [7.552, 0.546, 16.923], [0.322, 8.104, 14.505], [10.333, 5.474, 13.53], [2.28, 4.554, 17.0]]}, "run_times": ["melt and quench of 2 cells with the learned potential PET-MAD, 64 runs (153 atoms): 1,870 to 5,090 s each on 4 vCPUs (AMD EPYC, Intel Xeon).", "r²SCAN relaxation, 128 runs (153 atoms): 103 to 1,250 s each on 16 vCPUs (AMD EPYC, Intel Xeon).", "HSE06 single point, 4 runs (153 atoms): 381 to 768 s each on 16 vCPUs (AMD EPYC, Intel Xeon)."]}